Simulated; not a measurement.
{"formula": "Y3Sb2Se", "space_group": "Immm", "property": "Mössbauer parameters", "of": {"nucleus": "121Sb"}, "method": {"name": "r²SCAN+rVV10", "program": "dft", "known_error": "In our tests its isomer shifts missed 16 measured ones by 0.5 mm/s on average, and its quadrupole couplings missed 83 measured ones of various elements, three of them Sb's, by 10% in the median."}, "notes": ["The parameters are for atoms at rest. Velocities are for the γ ray of 37.13 keV. The coupling is eQVzz, for the ground level's tabulated quadrupole moment Q of −543 mb (Stone, IAEA, INDC(NDS)-0833, 2021).", "The isomer shift is against InSb, from the density at the nucleus by a straight line that is fitted to the measured shifts of 16 sites. In our tests that line put InSb itself at +0.47 mm/s, and not at zero. How well it ranks similar crystals hasn't been tested.", "Spin–orbit coupling is left out, which can move the gradients at and beside Sb. In our tests it moved some heavy elements' by next to nothing, and Bi's in Bi₂Se₃ by over half."], "caution": "Some of these results are doubtful; see the notes after them.", "structure": {"cell": {"a": 4.276, "b": 6.056, "c": 12.797}, "sites": [["Y", "2a", 0, 0, 0], ["Y", "4i", 0, 0, 0.3382], ["Sb", "4j", 0.5, 0, 0.1683], ["Se", "2d", 0.5, 0, 0.5]], "relaxed_in": "r²SCAN+rVV10", "starting_structure": "a calculated one from the Open Quantum Materials Database"}, "values": {"sites": {"Sb": {"isomer_shift_mm_per_s": 1.64, "quadrupole_coupling_mm_per_s": 0.34, "Vzz_1e21_V_per_m2": -0.78, "asymmetry": 0.45, "Vzz_axis": "along a"}}}, "ground_state": {"method": "r²SCAN+rVV10", "program": "dft", "energy_above_hull_meV_per_atom": 0, "magnetic_order": "none"}, "notes_on_the_results": {"notes": ["At Sb, a coarser mesh of k-points changes the quadrupole coupling by 0.05 mm/s.", "By Löwdin's projections, Sb's valence shell holds 1.50 s and 4.01 p electrons, of which the p orbital along the axis of Vzz holds 1.34 electrons, and the two across it 1.34 each on average. These counts move charge from anions to cations, so they compare only between sites with like neighbours, and to about 0.03 electron. In our tests an imbalance of under 0.2 electron followed the gradient poorly. In a few test crystals an s electron was worth about −19 mm/s of shift, and a p electron +1."]}, "run_times": {"this_property": ["r²SCAN+rVV10 single point with electric field gradients, 2 runs (6 atoms): 13 s (1,125 k-points) and 18 s (2,560 k-points) on 16 vCPUs (AMD EPYC).", "r²SCAN+rVV10 single point (6 atoms, 540 k-points): 32 s on 4 vCPUs (AMD EPYC).", "Together these used 10 vCPU-minutes."]}}